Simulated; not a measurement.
{"step": "CH2C(CH2)O* + O* → CH2C(CH)O* + OH*", "face": "Cu(111)", "about": "Part of a network of reactions for the thermal atomic layer deposition of Cu on itself. The slab was cut from the crystal at rev-vdW-DF2's lattice (a = 3.608 Å), and is 6.2 Å thick, with its lowest 50% of atoms held. In rev-vdW-DF2's tests of this slab with Cl, CO and an adatom, a finer k-mesh than the energies' moved an energy of adsorption by up to 0.02 eV (1.4%), a wider cell (where the site was the same) by 0.03 eV (2.2%), and more held layers by 0.04 eV (3.0%), where the percentages are of those energies' mean size.", "method": "Plane-wave PAW DFT in our DFT code. rev-vdW-DF2 made the structures and vibrations, from starts that learned potentials proposed, and r²SCAN+rVV10, optB88-vdW and RPBE are single points on those structures. optB88-vdW is close kin to rev-vdW-DF2, so their agreement shows little, and RPBE has no dispersion, so it binds large fragments too weakly. A star marks what is adsorbed. Each fragment is alone in its cell on a clean face, where a film that grows is crowded and rough. Energies are electronic, with no zero-point energy unless they say so. The slab is Cu64, with its lowest 32 atoms held, in a cell of 0.90 nm² by 22.5 Å, with a dipole correction. Its k-mesh is 2×2 shifted for structures and 4×4 shifted for energies, which are extrapolated from a Gaussian smearing of 0.2 eV. Each energy had a search for lower electronic states. rev-vdW-DF2's also tested for a magnet, and the other methods have spin only where it found one. Wavenumbers are with the slab held still, so by the reduced mass the stretch of a bond to one of its atoms is too low, by up to about half where that atom is much the lighter. Reactants and products are each at their lowest found, and apart, from runs that aren't among those timed here. Atoms count as bonded within 1.22 times the sum of their covalent radii plus 0.1 Å, and hollows of different stacking aren't told apart.", "search": "The learned potential PET-MAD began 18 scans and 40 guesses with the bonds half made, and refined the lowest, which it also tried at 24 other places. Another learned potential climbed from 32 copies of the lowest tops. DFT tried 3 of the lowest paths, and a lower one may exist. Moves between sites and conformers are taken to be faster than the step. One calculator jumped between all these structures, which is the likely cause of any warning on its trajectory's energy.", "known_errors": ["Against 15 barriers of small molecules on Ru, Rh, Ir and NiAl, derived from measurements (three are those of functionals that match molecular beams, one of them RPBE), the mean absolute error was 0.41 eV (46% of the mean size) in rev-vdW-DF2, 0.50 (55%) in r²SCAN+rVV10, 0.35 (39%) in optB88-vdW and 0.16 (18%) in RPBE. On average rev-vdW-DF2 put the 7 from the gas 0.56 eV (77%) too low, the 5 splittings on the surface 0.29 eV (31%) too low and the 3 recombinations 0.28 eV (22%) too high. In rev-vdW-DF2, 29 differences between them of over 0.2 eV (0.87 on average) were 58% off, and 86% had the right sign. So rev-vdW-DF2 missed our pass mark (0.2 eV and 25%, with differences under 50% off and 85% right in sign). RPBE met it. Trends between faces are barely tested. No measured case had a halogen, a precursor or a large ligand, or was on Mo or a silicide.", "A random 162 steps were searched again on PET-MAD alone, about three times as hard and from another seed. In rev-vdW-DF2 its top was over 0.1 eV lower (about 14% of a typical barrier) in 24, and that much higher in 11. Only 10 of the lower ones were converged saddles that lead to the products, and those were at most 0.5 eV lower.", "As a test of the program alone, VASP made r²SCAN+rVV10 single points on the same structures for 1099 steps of smaller fragments without spin. Its barriers differed from our DFT code's by a mean 0.004 eV (0.6% of their mean size), and by at most 0.03."], "outcome": "The top is a saddle that was converged on DFT's forces, with a negative curvature along its mode. DFT relaxations from its two sides gave the structures before and after it. Those could stop at 0.05 eV/Å, so either may be a shelf and no true minimum.", "top_above_the_reactants_eV": {"rev-vdW-DF2": 1.23, "r²SCAN+rVV10": 1.29, "optB88-vdW": 1.31, "RPBE": 1.29, "range": "0.08 eV, 6% of their mean size (0.08 eV without RPBE)"}, "reaction_energy_eV": {"rev-vdW-DF2": 0.49, "r²SCAN+rVV10": 0.45, "optB88-vdW": 0.55, "RPBE": 0.59, "range": "0.14 eV, 27% of their mean size (0.10 eV without RPBE)", "signs": "agree"}, "rates": {"about": "By transition-state theory, at kT/h over the highest in free energy of the top and the two sides, with no tunnelling, diffusion or count of equivalent paths. Where two fragments meet, a constant is per site, and is to be multiplied by both coverages. The adsorbate's atoms vibrate harmonically on a rigid slab, with imaginary modes and those under 50 cm⁻¹ raised to that, which understates the entropy of what is loosely bound.", "°C": [200, 300, 400], "forward": {"rev-vdW-DF2_zero_point_change_to_the_top_eV": -0.17, "rev-vdW-DF2_prefactor_over_the_top_at_300_°C_per_s": "5.7e+12", "log10_rate_constant_per_s": {"rev-vdW-DF2": [1.4, 3.4, 4.8], "r²SCAN+rVV10": [0.8, 2.9, 4.4], "optB88-vdW": [0.5, 2.7, 4.3], "RPBE": [0.7, 2.9, 4.4], "range": [0.9, 0.7, 0.5], "range_without_RPBE": [0.9, 0.7, 0.5]}}, "backward": {"rev-vdW-DF2_zero_point_change_to_the_top_eV": -0.11, "rev-vdW-DF2_prefactor_over_the_top_at_300_°C_per_s": "5.7e+12", "log10_rate_constant_per_s": {"rev-vdW-DF2": [6.0, 7.2, 8.0], "r²SCAN+rVV10": [4.9, 6.3, 7.3], "optB88-vdW": [5.8, 7.0, 7.9], "RPBE": [6.4, 7.5, 8.3], "range": [1.5, 1.2, 1.0], "range_without_RPBE": [1.1, 0.9, 0.7]}}}, "in_rev-vdW-DF2": {"apart": {"CH2C(CH2)O*": "C to 1 Cu (×3); O to 2 Cu", "O*": "O to 3 Cu", "CH2C(CH)O*": "C to 3 Cu; C to 1 Cu (×2); O to 2 Cu", "OH*": "O to 3 Cu"}, "along_the_path": {"before": {"eV_against_the_top_on_the_structures_mesh": -1.23, "parting_C1–H3_Å": 1.09, "forming_H3–O9_Å": 2.56, "bonded": "C to 1 Cu (×3); O to 2 Cu; O to 3 Cu"}, "top": {"eV_against_the_top_on_the_structures_mesh": 0.0, "parting_C1–H3_Å": 1.53, "forming_H3–O9_Å": 1.19, "bonded": "C to 2 Cu (×2); C to 1 Cu; O to 2 Cu; O to 3 Cu"}, "after": {"eV_against_the_top_on_the_structures_mesh": -0.63, "parting_C1–H3_Å": 4.46, "forming_H3–O9_Å": 0.97, "bonded": "C to 3 Cu; C to 1 Cu (×2); O to 2 Cu; O to 3 Cu"}}, "at_the_top": {"bonds_to_the_slab_Å": {"C1–Cu(s)": [2.1, 2.34], "C4–Cu(s)": [2.07], "C5–Cu(s)": [2.34, 2.36], "O8–Cu(s)": [2.02, 2.12], "O9–Cu(s)": [1.92, 1.96, 2.21]}, "own_bonds_Å": {"C1–H2": 1.1, "C1–C4": 1.44, "C4–C5": 1.45, "C5–H6": 1.09, "C5–H7": 1.1, "C4–O8": 1.34, "H3–O9": 1.19}, "bader_charge_e": -1.64, "bader_charges_e": {"C1": -0.4, "H2": 0.01, "H3": 0.46, "C4": 0.52, "C5": -0.2, "H6": 0.04, "H7": 0.05, "O8": -1.08, "O9": -1.05}, "work_function_eV": {"clean": 5.02, "with_it": 5.02}, "d_band_centre_of_the_bonded_atoms_when_clean_eV": -2.44, "largest_move_of_a_slab_atom_Å": 0.19, "wavenumbers_cm-1": "1348i 109 138 162 227 292 309 329 356 429 533 570 643 686 766 863 883 978 1026 1192 1236 1247 1325 1397 2938 2978 3079", "structure_Å": "C1 0.00 0.00 1.76; H2 0.84 -0.55 2.24; H3 0.13 1.52 1.79; C4 -1.25 -0.71 1.87; C5 -1.33 -2.15 2.03; H6 -0.45 -2.65 2.44; H7 -2.29 -2.53 2.41; O8 -2.40 -0.07 1.61; O9 0.33 2.63 1.39; Cu(s) -0.73 -1.27 -0.05; Cu(s) 0.45 0.96 -0.05; Cu(s) -2.09 -3.33 0.14; Cu(s) -2.21 1.13 0.00; Cu(s) -3.46 -1.10 0.07; Cu(s) -0.92 3.33 0.11; Cu(s) 1.72 3.28 0.18"}}, "run_times": ["a search for a fragment's poses with the learned potential PET-MAD (72 atoms): 416 s on 16 vCPUs (AMD EPYC).", "a search for a step's saddles with the learned potential PET-MAD (73 atoms): 961 s on 16 vCPUs (AMD EPYC).", "rev-vdW-DF2 search for a saddle and its ends in our DFT code, with the learned potential PET-MAD choosing the steps (73 atoms): 2,322 s on 16 vCPUs (Intel Xeon).", "rev-vdW-DF2 relaxation of a slab in our DFT code (64 atoms): 33 s on 16 vCPUs (AMD EPYC).", "rev-vdW-DF2 single point on a slab in our DFT code, with a search for lower electronic states, 3 runs (64 to 73 atoms): 61 to 810 s each on 16 vCPUs (AMD EPYC, Intel Xeon).", "r²SCAN+rVV10 single point on a slab in our DFT code, with a search for lower electronic states, 2 runs (64 to 73 atoms): 156 to 230 s each on 16 vCPUs (AMD EPYC).", "optB88-vdW single point on a slab in our DFT code, with a search for lower electronic states, 2 runs (64 to 73 atoms): 51 to 61 s each on 16 vCPUs (AMD EPYC).", "RPBE single point on a slab in our DFT code, with a search for lower electronic states, 2 runs (64 to 73 atoms): 42 to 278 s each on 16 vCPUs (AMD EPYC, Intel Xeon).", "searches for saddles and their ends with a learned potential, and not DFT (73 atoms): 14 s on one shared H100.", "rev-vdW-DF2 force constants of an adsorbate by finite differences in our DFT code, 2 runs (73 atoms): 1,279 to 1,426 s each on 16 vCPUs (Intel Xeon)."]}